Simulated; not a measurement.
{"series": "A molecule breaks one of a surface atom's bonds (the etchant: HF; the proton's relay: a group of the surface; the surface: amorphous Si₃N₄ with 4.3 NH₂ and 4.3 NH per nm²; the site: 3; the atom's end groups at first: F; the kind of bond: one to the solid; the earlier steps' gas: HF)", "what_changes": "the number of earlier steps on that atom", "about": "These values are gathered from the members' own records, and the series may have further members that aren't given here. A pair of members is compared in the methods that have both. The methods disagree on it if two put it in opposite orders, each by more than any stated margin, and it's otherwise too close to tell if one is within that margin. Signs are counted likewise. A percentage is null where the mean size is within the margin. Agreement between methods doesn't show that they're right.", "quantities": [{"quantity": "the adsorption energy, in eV", "methods_and_checks": [{"for": ["0, (*N)₃SiF, bond to *N (a back bond)", "1, (*N)₂SiF₂, bond to *N (a back bond)"], "about": "Plane-wave PAW DFT on slabs in VASP 6.6.1, with no zero-point terms. A learned potential proposed the structures, r²SCAN+rVV10 converged them, and any other method is a single point on those. Where 17 saddles from the same search were set against experiments, mostly for small molecules on silicon and metals, r²SCAN+rVV10's energy from the gas was off by 0.38 eV on average (70% of their mean size), and too low in 16. Against seven measured activation energies of eliminations from silanes, halodisilanes and germanes in the gas, r²SCAN+rVV10 with zero-point terms was off by 0.18 eV on average (8%), and missed our mark on the changes between like reactions (0.28 eV off, or about 100% of their mean size). On those molecules ωB97M-V (7%) and CCSD(T) (5%) met our marks. The highest step of one atom's removal didn't predict the measured activation energies of eight whole etches of Si and SiO₂, and missed our mark. Three of those, all by halogens or their atoms, had a stage for which no path to a stable product was found, and the other five were off by 0.8 eV on average (about 80%). These checks, and any counts of repeated searches, are from calculations in our DFT code, another code. The quickest 26 of 28 steps that were searched afresh in both codes had the same sort of outcome, though in one a search found only a part of the path. Their r²SCAN+rVV10 barriers and other energies differed by a mean 0.018 eV (under 2%), and by at most 0.05 eV but for two reaction energies (0.13 and 0.28 eV), whose searches probably found different products. The other 2 weren't compared. RPBE has no dispersion term, so can put a state that dispersion binds, as it does a large adsorbed molecule, far too high. The methods' agreement is therefore also counted without it."}, {"for": ["2, (*N)SiF₃, bond to *N (a back bond)"], "about": "Plane-wave PAW DFT on slabs in VASP 6.6.1, with no zero-point terms. A learned potential proposed the structures, r²SCAN+rVV10 converged them, and any other method is a single point on those. Where 17 saddles from the same search were set against experiments, mostly for small molecules on silicon and metals, r²SCAN+rVV10's energy from the gas was off by 0.38 eV on average (70% of their mean size), and too low in 16. Against seven measured activation energies of eliminations from silanes, halodisilanes and germanes in the gas, r²SCAN+rVV10 with zero-point terms was off by 0.18 eV on average (8%), and missed our mark on the changes between like reactions (0.28 eV off, or about 100% of their mean size). On those molecules ωB97M-V (7%) and CCSD(T) (5%) met our marks. The highest step of one atom's removal didn't predict the measured activation energies of eight whole etches of Si and SiO₂, and missed our mark. Three of those, all by halogens or their atoms, had a stage for which no path to a stable product was found, and the other five were off by 0.8 eV on average (about 80%). These checks, and any counts of repeated searches, are from calculations in our DFT code, another code. The quickest 26 of 28 steps that were searched afresh in both codes had the same sort of outcome, though in one a search found only a part of the path. Their r²SCAN+rVV10 barriers and other energies differed by a mean 0.018 eV (under 2%), and by at most 0.05 eV but for two reaction energies (0.13 and 0.28 eV), whose searches probably found different products. The other 2 weren't compared. RPBE has no dispersion term, so can put a state that dispersion binds, as it does a large adsorbed molecule, far too high. The methods' agreement is therefore also counted without it. A value “on a cluster” is a hybrid's on the slab, corrected to the named method on a cluster that is cut from it, and so isn't independent of that hybrid's."}], "members": [{"member": "0, (*N)₃SiF, bond to *N (a back bond)", "note": "Its own record lists a doubt. Its path starts with one bond already parted, for which no saddle was located. In its adsorbed complex a proton is shared or has passed to a base.", "r²SCAN+rVV10": -0.89, "HSE06-D3(BJ)": -0.8, "rev-vdW-DF2": -0.86, "RPBE": -0.48}, {"member": "1, (*N)₂SiF₂, bond to *N (a back bond)", "note": "Its own record lists a doubt. In its adsorbed complex a proton is shared or has passed to a base.", "r²SCAN+rVV10": -0.74, "HSE06-D3(BJ)": -0.66, "rev-vdW-DF2": -0.71, "RPBE": -0.36}, {"member": "2, (*N)SiF₃, bond to *N (a back bond)", "note": "Its own record lists a doubt.", "r²SCAN+rVV10": -0.89, "HSE06-D3(BJ)": -0.84, "rev-vdW-DF2": -0.85, "RPBE": -0.53, "ωB97M-V on a cluster": -0.85}], "agreement": {"margin": 0.03, "all methods but RPBE and ωB97M-V on a cluster": {"on_each_member's_sign": {"agree": 3, "disagree": 0}, "on_each_pair's_order": {"agree": 2, "disagree": 0, "too_close_to_tell": 1}}, "all methods": {"on_each_member's_sign": {"agree": 3, "disagree": 0}, "on_each_pair's_order": {"agree": 2, "disagree": 0, "too_close_to_tell": 1}}, "HSE06-D3(BJ) against r²SCAN+rVV10": {"on_each_member's_sign": {"agree": 3, "disagree": 0}, "on_each_pair's_order": {"agree": 2, "disagree": 0, "too_close_to_tell": 1}, "mean_difference": 0.0733, "mean_absolute_difference_as_percent_of_the_mean_size": 8.7, "mean_absolute_difference_in_changes_between_members_as_percent_of_their_mean_size": 26.7}, "rev-vdW-DF2 against r²SCAN+rVV10": {"on_each_member's_sign": {"agree": 3, "disagree": 0}, "on_each_pair's_order": {"agree": 2, "disagree": 0, "too_close_to_tell": 1}, "mean_difference": 0.0333, "mean_absolute_difference_as_percent_of_the_mean_size": 4.0, "mean_absolute_difference_in_changes_between_members_as_percent_of_their_mean_size": 6.7}, "RPBE against r²SCAN+rVV10": {"on_each_member's_sign": {"agree": 3, "disagree": 0}, "on_each_pair's_order": {"agree": 2, "disagree": 0, "too_close_to_tell": 1}, "mean_difference": 0.383, "mean_absolute_difference_as_percent_of_the_mean_size": 45.6, "mean_absolute_difference_in_changes_between_members_as_percent_of_their_mean_size": 33.3}}}, {"quantity": "the reaction energy, in eV", "methods_and_checks": [{"for": ["0, (*N)₃SiF, bond to *N (a back bond)", "1, (*N)₂SiF₂, bond to *N (a back bond)"], "about": "Plane-wave PAW DFT on slabs in VASP 6.6.1, with no zero-point terms. A learned potential proposed the structures, r²SCAN+rVV10 converged them, and any other method is a single point on those. Where 17 saddles from the same search were set against experiments, mostly for small molecules on silicon and metals, r²SCAN+rVV10's energy from the gas was off by 0.38 eV on average (70% of their mean size), and too low in 16. Against seven measured activation energies of eliminations from silanes, halodisilanes and germanes in the gas, r²SCAN+rVV10 with zero-point terms was off by 0.18 eV on average (8%), and missed our mark on the changes between like reactions (0.28 eV off, or about 100% of their mean size). On those molecules ωB97M-V (7%) and CCSD(T) (5%) met our marks. The highest step of one atom's removal didn't predict the measured activation energies of eight whole etches of Si and SiO₂, and missed our mark. Three of those, all by halogens or their atoms, had a stage for which no path to a stable product was found, and the other five were off by 0.8 eV on average (about 80%). These checks, and any counts of repeated searches, are from calculations in our DFT code, another code. The quickest 26 of 28 steps that were searched afresh in both codes had the same sort of outcome, though in one a search found only a part of the path. Their r²SCAN+rVV10 barriers and other energies differed by a mean 0.018 eV (under 2%), and by at most 0.05 eV but for two reaction energies (0.13 and 0.28 eV), whose searches probably found different products. The other 2 weren't compared. RPBE has no dispersion term, so can put a state that dispersion binds, as it does a large adsorbed molecule, far too high. The methods' agreement is therefore also counted without it."}, {"for": ["2, (*N)SiF₃, bond to *N (a back bond)"], "about": "Plane-wave PAW DFT on slabs in VASP 6.6.1, with no zero-point terms. A learned potential proposed the structures, r²SCAN+rVV10 converged them, and any other method is a single point on those. Where 17 saddles from the same search were set against experiments, mostly for small molecules on silicon and metals, r²SCAN+rVV10's energy from the gas was off by 0.38 eV on average (70% of their mean size), and too low in 16. Against seven measured activation energies of eliminations from silanes, halodisilanes and germanes in the gas, r²SCAN+rVV10 with zero-point terms was off by 0.18 eV on average (8%), and missed our mark on the changes between like reactions (0.28 eV off, or about 100% of their mean size). On those molecules ωB97M-V (7%) and CCSD(T) (5%) met our marks. The highest step of one atom's removal didn't predict the measured activation energies of eight whole etches of Si and SiO₂, and missed our mark. Three of those, all by halogens or their atoms, had a stage for which no path to a stable product was found, and the other five were off by 0.8 eV on average (about 80%). These checks, and any counts of repeated searches, are from calculations in our DFT code, another code. The quickest 26 of 28 steps that were searched afresh in both codes had the same sort of outcome, though in one a search found only a part of the path. Their r²SCAN+rVV10 barriers and other energies differed by a mean 0.018 eV (under 2%), and by at most 0.05 eV but for two reaction energies (0.13 and 0.28 eV), whose searches probably found different products. The other 2 weren't compared. RPBE has no dispersion term, so can put a state that dispersion binds, as it does a large adsorbed molecule, far too high. The methods' agreement is therefore also counted without it. A value “on a cluster” is a hybrid's on the slab, corrected to the named method on a cluster that is cut from it, and so isn't independent of that hybrid's."}], "members": [{"member": "0, (*N)₃SiF, bond to *N (a back bond)", "note": "Its own record lists a doubt. In its adsorbed complex a proton is shared or has passed to a base.", "r²SCAN+rVV10": -1.23, "HSE06-D3(BJ)": -1.06, "rev-vdW-DF2": -1.04, "RPBE": -0.6}, {"member": "1, (*N)₂SiF₂, bond to *N (a back bond)", "note": "Its own record lists a doubt. In its adsorbed complex a proton is shared or has passed to a base. It's to the lowest product found, which is at another bond or site than the path. The path's own is -0.26 eV in r²SCAN+rVV10. The lowest product also has Si63–N100 formed, which its energy includes.", "r²SCAN+rVV10": -1.43, "HSE06-D3(BJ)": -1.28, "rev-vdW-DF2": -1.27, "RPBE": -1.12}, {"member": "2, (*N)SiF₃, bond to *N (a back bond)", "note": "Its own record lists a doubt.", "r²SCAN+rVV10": -0.49, "HSE06-D3(BJ)": -0.34, "rev-vdW-DF2": -0.45, "RPBE": -1.09, "ωB97M-V on a cluster": -0.39}], "agreement": {"margin": 0.03, "all methods but RPBE and ωB97M-V on a cluster": {"on_each_member's_sign": {"agree": 3, "disagree": 0}, "on_each_pair's_order": {"agree": 3, "disagree": 0}}, "all methods": {"on_each_member's_sign": {"agree": 3, "disagree": 0}, "on_each_pair's_order": {"agree": 1, "disagree": 1, "too_close_to_tell": 1}}, "HSE06-D3(BJ) against r²SCAN+rVV10": {"on_each_member's_sign": {"agree": 3, "disagree": 0}, "on_each_pair's_order": {"agree": 3, "disagree": 0}, "mean_difference": 0.157, "mean_absolute_difference_as_percent_of_the_mean_size": 14.9, "mean_absolute_difference_in_changes_between_members_as_percent_of_their_mean_size": 2.1}, "rev-vdW-DF2 against r²SCAN+rVV10": {"on_each_member's_sign": {"agree": 3, "disagree": 0}, "on_each_pair's_order": {"agree": 3, "disagree": 0}, "mean_difference": 0.13, "mean_absolute_difference_as_percent_of_the_mean_size": 12.4, "mean_absolute_difference_in_changes_between_members_as_percent_of_their_mean_size": 16.0}, "RPBE against r²SCAN+rVV10": {"on_each_member's_sign": {"agree": 3, "disagree": 0}, "on_each_pair's_order": {"agree": 1, "disagree": 1, "too_close_to_tell": 1}, "mean_difference": 0.113, "mean_absolute_difference_as_percent_of_the_mean_size": 48.9, "mean_absolute_difference_in_changes_between_members_as_percent_of_their_mean_size": 130.9}}}]}